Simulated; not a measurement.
{"film": "amorphous In–Ga–Zn oxide (In:Ga:Zn = 4:2:3)", "defect": "an oxygen vacancy", "method": "Plane-wave PAW DFT in VASP 6.6.1, with the potentials In_d, Ga_d_GW, Zn, O and H, at 450 eV, in a periodic amorphous cell of about 72 metal atoms, made self-consistent at the one k-point (¼, ¼, ¼). Each run begins with a rough one in PBEsol, which in a charged cell gives a BRMIX warning, as it starts from neutral atoms. Every run is a single point at a structure that r²SCAN relaxed in our DFT code, in a cell that a learned potential had quenched. A defect's structure is a minimum from a search about one site. It needn't be the lowest there, nor its charge the stable one. The cell has one defect for about 100 O, and a uniform background cancels any charge. Its O are matched to the perfect film's by the least movement, which also names any vacant site, and a distance from the defect is from the nearest of that site and its H. The O K edge is the absorption of X-rays by one O's 1s electron, in the dipole approximation, as the mean of three polarisations. The cell is made self-consistent, without spin, with a whole 1s electron or half of one taken from that O and from the cell, in the meta-GGA r²SCAN or LAK. With that density held, the empty levels are found at four special k-points. A line's energy is its level, plus the cost in total energy of the whole hole in the same functional, plus one constant for each method, which puts crystalline ZnO's highest peak at 537.6 eV, the median of seven published spectra, which span 1.1 eV. Lines are Gaussians, 1 eV wide at half height, and there are no vibrations or excitations of a second electron. Everything is for 528 to 548 eV. The edge is where the cross-section first reaches 0.25 Mb, the mean energy is weighted by it, and a peak is a maximum that stands out by 3% of the highest. An initial-state shift is the depth of r²SCAN's 1s level with no hole, less the mean in the perfect cell. For that, the levels of the half of the atoms that lie furthest from the defect are aligned with the perfect cell's. The O is the hydroxyl's, or at a vacancy the one within 4 Å whose level the vacancy changes most, up or down. It's compared with the O at the same site of the perfect film. A film's spectrum would be the mean over all its O. The initial-state shifts aren't corrected for the charged defect's periodic images or background. In, Ga and Zn count as bonded to O within 2.65, 2.35 and 2.5 Å, and to H within 2.45, 2.2 and 2.25, and H to O within 1.3.", "film's_making": "The film is modelled by 6 cubic, periodic and stoichiometric cells of 168 atoms, with no surface and no hydrogen of their own. A learned potential cooled each from a melt, at 10 K/ps from 1,900 to 700 K, at no pressure. 2 more of this film's cells were dropped for beginning to crystallise. r²SCAN relaxed the cells to zero pressure, though a cube keeps a shear stress of about 1 GPa, and aged them: it put a vacancy (neutral, and +2) or a proton at each O, or a hydride beside each metal atom, relaxed, undid that and relaxed again, and kept any form that was over 0.04 eV lower with no O–O or metal–metal bond. A wider search can still find lower ones. A sputtered or ALD film isn't made so, and its structure may differ.", "known_errors": "At three sites in r²SCAN with a whole hole, a 3×3×3 mesh in place of the four k-points changed the cross-section by 1% on average, and moved the edge and peaks by at most 0.1 eV, though a faint peak can come or go. No larger cell was tried, and no second code has repeated a spectrum.", "lab_check": "Six measured peaks of crystalline β-Ga₂O₃, In₂O₃ and Mg(OH)₂ were compared with our nearest ones. On the scale that we had fixed beforehand, from the highest peaks of ZnO and MgO, r²SCAN's with a whole hole were 1.0 eV off on average, or 30% of the peaks' spacing, which misses our bar of 15%. That matched different peaks of MgO, so after seeing the spectra we set the scale here on ZnO alone. On it the miss is 0.5 eV (15%) with a whole hole in either functional, which is no fresh test. Half a hole does as well on the oxides, but gives no separate first peak in the hydroxide. The heights weren't checked, and we found no measured spectrum of a film like these or of a defect.", "series": "O K edges: oxygen vacancies in amorphous In–Ga–Zn oxide (In:Ga:Zn = 4:2:3)", "cell": {"name": "cell 3, site 147", "atoms_with_no_defect": "In32 Ga16 Zn24 O96", "side_Å": 13.0, "film's_density_g/cm³": 6.04}, "charge": "+2", "metals_about_the_vacant_site_in_the_perfect_film": "InGaZn", "atoms_within_4_Å_of_the_defect_or_described_below,_by_their_numbers_in_this_cell,_xyz_in_Å": "the vacant site: 0.00 0.00 0.00; O 152: -1.87 0.13 0.77; Zn 68: -0.76 1.72 0.92; Ga 41: -1.94 -1.44 -0.11; In 23: 2.09 -0.05 -1.34; O 119: 2.33 0.85 0.52; In 4: 1.53 -0.01 2.54; Zn 64: -1.15 0.72 -2.65; O 122: -2.20 -0.77 -1.88; O 134: 0.02 1.39 2.68; O 130: 0.29 3.06 0.17; O 83: 0.83 0.49 -2.93; O 142: -0.96 -2.91 -0.71; O 154: 2.16 -2.10 -1.25; O 126: 0.36 -1.54 3.29; O 163: 2.91 -1.45 1.96; O 132: -1.51 2.54 -2.38; Zn 48: -3.51 1.26 0.95; O 133: -2.40 2.55 1.80; In 9: 2.30 3.16 0.60", "O": "atom 119", "is": "the most changed O within 4 Å", "neighbours_(and_how_many_O_each_metal_has)": "Zn at 2.02 Å (5 O), In at 2.09 Å (4 O), In at 2.32 Å (5 O), In at 2.33 Å (5 O)", "from_the_defect_Å": 2.53, "in_the_perfect_film": "Zn at 1.95 Å (5 O), In at 2.14 Å (5 O), In at 2.26 Å (5 O), In at 2.28 Å (5 O)", "moved_from_there_Å": 0.21, "initial-state_shift_in_r²SCAN_eV": 0.54, "of_which_the_change_from_the_perfect_film_eV": 0.39, "absorption_in_the_perfect_film": {"cross-section_in_Mb_at_every_0.5_eV_from_528_eV": {"r²SCAN, whole hole": "0.00 0.00 0.00 0.00 0.01 0.03 0.08 0.20 0.38 0.65 0.95 0.99 0.95 1.03 0.97 0.70 0.57 0.62 0.76 0.78 0.65 0.55 0.51 0.49 0.45 0.42 0.40 0.44 0.46 0.44 0.40 0.33 0.31 0.32 0.34 0.37 0.40 0.39 0.39 0.40 0.39", "r²SCAN, half a hole": "0.00 0.00 0.00 0.00 0.02 0.06 0.14 0.24 0.39 0.69 0.92 0.97 1.03 1.16 1.05 0.78 0.73 0.91 1.01 0.90 0.78 0.70 0.66 0.61 0.56 0.53 0.56 0.58 0.55 0.50 0.43 0.38 0.37 0.39 0.42 0.45 0.45 0.44 0.44 0.44 0.42", "LAK, whole hole": "0.00 0.00 0.00 0.00 0.01 0.04 0.10 0.22 0.40 0.68 0.94 0.94 0.92 1.01 0.94 0.67 0.55 0.61 0.74 0.72 0.60 0.52 0.49 0.47 0.44 0.41 0.40 0.42 0.44 0.43 0.39 0.33 0.31 0.32 0.34 0.38 0.39 0.39 0.38 0.39 0.38"}, "peaks_in_eV_(and_Mb)": {"r²SCAN, whole hole": "533.3 (1.00), 534.7 (1.05), 537.3 (0.80), 541.9 (0.46)", "r²SCAN, half a hole": "534.6 (1.16), 536.9 (1.01), 541.3 (0.58), 545.7 (0.45)", "LAK, whole hole": "533.2 (0.96), 534.6 (1.03), 537.2 (0.75), 542.0 (0.44)"}, "edge_eV": {"r²SCAN, whole hole": 531.66, "r²SCAN, half a hole": 531.56, "LAK, whole hole": 531.6}, "mean_energy_eV": {"r²SCAN, whole hole": 538.35, "r²SCAN, half a hole": 538.46, "LAK, whole hole": 538.33}}, "absorption_with_the_defect": {"cross-section_in_Mb_at_every_0.5_eV_from_528_eV": {"r²SCAN, whole hole": "0.00 0.00 0.00 0.00 0.04 0.18 0.28 0.33 0.48 0.70 0.92 0.98 0.96 0.93 0.88 0.77 0.66 0.59 0.61 0.65 0.59 0.50 0.45 0.40 0.37 0.36 0.37 0.39 0.46 0.50 0.43 0.33 0.28 0.28 0.32 0.39 0.45 0.47 0.43 0.39 0.37", "r²SCAN, half a hole": "0.00 0.00 0.00 0.01 0.07 0.18 0.30 0.42 0.57 0.77 0.93 0.98 1.00 1.06 1.12 0.98 0.83 0.81 0.87 0.80 0.69 0.64 0.58 0.51 0.48 0.46 0.46 0.52 0.58 0.55 0.44 0.35 0.32 0.35 0.41 0.47 0.50 0.49 0.46 0.44 0.41", "LAK, whole hole": "0.00 0.00 0.00 0.01 0.09 0.24 0.27 0.32 0.49 0.72 0.92 0.93 0.89 0.88 0.87 0.78 0.65 0.56 0.59 0.62 0.55 0.47 0.43 0.39 0.36 0.35 0.35 0.38 0.45 0.49 0.42 0.32 0.28 0.28 0.34 0.41 0.45 0.45 0.40 0.37 0.36"}, "peaks_in_eV_(and_Mb)": {"r²SCAN, whole hole": "533.4 (0.98), 537.4 (0.65), 542.4 (0.50), 546.4 (0.47)", "r²SCAN, half a hole": "534.9 (1.12), 537.0 (0.87), 542.1 (0.58), 546.0 (0.51)", "LAK, whole hole": "533.2 (0.94), 537.4 (0.62), 542.4 (0.49), 546.2 (0.46)"}, "edge_eV": {"r²SCAN, whole hole": 530.77, "r²SCAN, half a hole": 530.79, "LAK, whole hole": 530.56}, "mean_energy_eV": {"r²SCAN, whole hole": 538.16, "r²SCAN, half a hole": 538.19, "LAK, whole hole": 538.12}}, "change_from_the_perfect_film_eV": {"edge": {"r²SCAN, whole hole": -0.89, "r²SCAN, half a hole": -0.77, "LAK, whole hole": -1.04}, "mean energy": {"r²SCAN, whole hole": -0.19, "r²SCAN, half a hole": -0.27, "LAK, whole hole": -0.21}}, "run_times": ["r²SCAN ground state, with core levels and field gradients, in VASP, 2 runs (167 to 168 atoms): 628 to 706 s each on 16 vCPUs (AMD EPYC, Intel Xeon).", "r²SCAN single point with a core hole, and its absorption at that density, in VASP, 2 runs (167 to 168 atoms): 1,496 to 2,061 s each on 16 vCPUs (AMD EPYC).", "r²SCAN single point with half a core hole, and its absorption at that density, in VASP, 2 runs (167 to 168 atoms): 2,488 to 2,688 s each on 16 vCPUs (AMD EPYC).", "LAK single point with a core hole, and its absorption at that density, in VASP, 2 runs (167 to 168 atoms): 2,023 to 2,499 s each on 16 vCPUs (AMD EPYC).", "LAK ground state, with core levels and field gradients, in VASP, 2 runs (167 to 168 atoms): 502 to 783 s each on 16 vCPUs (AMD EPYC, Intel Xeon)."]}